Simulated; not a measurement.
{"formula": "MgAu2F8", "space_group": "I-4", "property": "Bader charges", "method": {"name": "r²SCAN, with Bader's analysis of the density", "program": "our DFT code", "known_error": "In our tests on over 100 crystals, our DFT code's and VASP's mean charges of an element differed by 0.01 e in the median, and by about 0.3 e at most, in perchlorates, where our DFT code's match a calculation with all the electrons."}, "notes": ["Sites are numbered by element in the order of the structure's list, and are given only where an element's atoms differ by 0.05 e or more.", "A Bader charge is not an oxidation state: in a salt it's usually smaller, and in an alloy it also counts how the atoms share the space.", "Our own script averages the atoms' charges, and gives any maximum of the density on a bond between two like atoms of a non-metal or metalloid to those atoms.", "The values leave out spin–orbit coupling.", "The remaining notes are on the crystal's structure and ground state.", "In our tests on compounds of Rh, Ir, Pd, Pt or Au with oxygen or a halogen, the gap in r²SCAN was typically 30 to 50% narrower than HSE06's, which may itself be too wide.", "With spin–orbit coupling a gap in r²SCAN is usually too narrow, so it needn't be nearer the real one than the gap without."], "structure": {"cell": {"a": 9.199, "c": 7.117}, "sites": [["Mg", "2a", 0, 0, 0], ["Mg", "2c", 0, 0.5, 0.25], ["Au", "8g", 0.1965, 0.2449, 0.6147], ["F", "8g", 0.0169, 0.1551, 0.6851], ["F", "8g", 0.0697, 0.7017, 0.3048], ["F", "8g", 0.08, 0.6009, 0.9567], ["F", "8g", 0.1177, 0.1728, 0.0367]], "relaxed_in": "r²SCAN", "starting_structure": "a guess, made by putting other elements into another crystal's structure, and relaxing or resizing it with learned potentials"}, "values": {"mean_charges_e": {"Mg": 1.82, "Au": 1.56, "F": -0.62}, "charges_of_unlike_sites_e": {"F1": -0.57, "F2": -0.66, "F3": -0.57, "F4": -0.67}, "mean_basin_volumes_Å3": {"Mg": 5.1, "Au": 18.3, "F": 13.6}}, "ground_state": {"method": "r²SCAN", "program": "our DFT code", "energy_above_hull_meV_per_atom": 66, "magnetic_order": "none"}, "notes_on_the_results": {"notes": ["The remaining notes are on the crystal's structure and ground state.", "The crystal lies 66 meV per atom above another structure of this formula, a measured one (COD 1510402) in space group P2_1/c."]}, "run_times": {"this_property": ["Our DFT code, r²SCAN single point with Bader charges (22 atoms, 160 k-points): 14 s on 16 vCPUs (Intel Xeon)."]}}